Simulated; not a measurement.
{"formula": "Mg2ZnSe2S", "space_group": "Cmc2_1", "property": "point defect", "of": {"defect": "N on Se's site"}, "method": {"name": "DD-RSH-CAM supercell at one k-point, with the atoms held where r²SCAN left them after a search in PBEsol, and corrected for its size", "program": "VASP 6.6.1, with our DFT code for the band gap and the permittivities, and pydefect 0.10.1 for the correction", "known_error": "Four deep acceptors' levels were 0.4 to 1.2 eV deeper than measured."}, "notes": ["Charges from +3 to −1 were calculated, in a supercell of 48 atoms whose images lie 9.6 Å apart. There, at one mean-value k-point, away from Γ, VASP relaxed 15 defect structures with PBEsol, and then, with r²SCAN, the best at each charge that the defect held. A relaxation stops, often at its first step in the second functional, once it is predicted to gain under 4 meV more in the first or 8 meV in the second, and that gain is counted. One that runs out of steps may have up to 50 meV left. The size correction (after Kumagai and Oba) uses a static permittivity of 7.2 to 7.8 by axis.", "VASP then ran DD-RSH-CAM on four of the defect's structures and on the perfect cell, with the atoms held. Those are the states that were stable in r²SCAN or might become so, and the hybrid hasn't tested any other charge. The valence-band top is the perfect cell's highest level, moved by r²SCAN's step from its k-point to the true top, and the gap of 4.4 eV is DD-RSH-CAM's by our DFT code. DD-RSH-CAM's share of exact exchange falls from 100% at short range to 22% at long range, which is the inverse of the crystal's electronic permittivity, and is half way between at 0.4 Å.", "Only the nearest neighbours are listed, so longer bonds may be left out.", "The remaining notes are on the crystal's structure and ground state.", "The gap in r²SCAN is typically 20 to 30% too narrow, by our tests."], "caution": "Some of these results are doubtful; see the notes after them.", "structure": {"cell": {"a": 12.335, "b": 7.063, "c": 6.575}, "sites": [["Mg", "8b", 0.1598, 0.1744, 0], ["Zn", "4a", 0, 0.3483, 0.4813], ["Se", "8b", 0.1596, 0.1752, 0.6086], ["S", "4a", 0, 0.3472, 0.1233]], "relaxed_in": "r²SCAN", "starting_structure": "a calculated one from the Alexandria database"}, "values": {"host_band_gap_eV": 4.39, "stable_charges": [1, 0, -1], "further_charges_may_be_stable": true, "transition_levels": [{"charges": "+1/0", "above_valence_band_eV": 0.37, "below_conduction_band_eV": 4.02}, {"charges": "0/-1", "above_valence_band_eV": 1.26, "below_conduction_band_eV": 3.13}]}, "ground_state": {"method": "r²SCAN", "program": "our DFT code", "energy_above_hull_meV_per_atom": 30, "magnetic_order": "none"}, "notes_on_the_results": {"notes": ["As the Fermi level rises through the gap, the defect's charge goes from +1 to 0, then −1. (+1/0) lies 0.37 eV above the valence-band top and 4.02 eV below the conduction-band bottom. (0/−1) lies 1.26 eV above the valence-band top and 3.13 eV below the conduction-band bottom.", "Counting from the valence-band top, the study from r²SCAN's energies, in HSE06's gap of 3.5 eV, has (0/−1) at 0.89 eV. That puts (0/−1) 2.65 eV below HSE06's conduction-band bottom. That study's energy at a charge of 0 isn't plain r²SCAN's, whose self-interaction tends to spread a carrier. The trapped hole's energy is taken from its orbital, as calculated in the same structure without that carrier.", "At a charge of −1, it has 1 Zn at 1.95 Å and 3 Mg at 2.04 Å, where Se had 1 Zn at 2.46 Å and 3 Mg at 2.57 Å. At a charge of 0, with one unpaired electron and 81% of the atoms' spin on one N, it has 1 Zn at 2.01 Å and 3 Mg at 2.13 to 2.18 Å, where Se had 1 Zn at 2.46 Å and 3 Mg at 2.57 Å. At a charge of +1, it has 1 Zn at 1.87 Å and 3 Mg at 2.04 Å, where Se had 1 Zn at 2.46 Å and 3 Mg at 2.57 Å, and lies 0.3 Å off the site, and one S atom has moved 1.5 Å off its site, and two S have formed a bond of 2.13 Å.", "With self-interaction taken out, the study in r²SCAN traps a hole 0.89 eV from the valence-band top, at a charge of 0. Methods can differ by half an eV or more on such a carrier, even on one structure.", "No starting structure put a second hole into the first one's distortion, so a state with two may lie lower than any here, which would deepen its level or add one."]}, "run_times": {"this_property": ["Our DFT code, r²SCAN DFPT permittivity and Born charges with their ground state (12 atoms, 36 k-points, further k-points of its own for the field's response): 16 s on 16 vCPUs (AMD EPYC).", "Our DFT code, RPA@r²SCAN dielectric matrix at one q-point with its ground state (12 atoms, 4 k-points, 1,195 empty bands, 150 eV screening cutoff): 40 s on 16 vCPUs (AMD EPYC).", "Our DFT code, DD-RSH-CAM single point (12 atoms, 3×3×3 k-mesh): 55 s on 16 vCPUs (AMD EPYC).", "Our DFT code, r²SCAN single point (12 atoms, 36 k-points): 10 s on 4 vCPUs (AMD EPYC).", "Our DFT code, HSE06 single point (12 atoms, 3×3×3 k-mesh): 38 s on 16 vCPUs (AMD EPYC).", "Our DFT code, r²SCAN single point with band energies (12 atoms, 64 k-points, bands at 4 k-points): 14 s on 4 vCPUs (AMD EPYC).", "Our DFT code, r²SCAN DFPT Γ-point phonons, permittivity and Born charges with their ground state (12 atoms, 36 k-points, further k-points of its own for the field's response): 40 s on 16 vCPUs (AMD EPYC).", "pydefect, finite-size charge corrections, 26 runs: 2 to 4 s each on 4 vCPUs, summing to 75 s.", "Its runs, timed or not, include those on the perfect crystal, and the semilocal search for the defect's structures."]}}